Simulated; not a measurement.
{"formula": "Na5SbS4Br2", "space_group": "Amm2", "property": "effective masses", "method": {"name": "r²SCAN+rVV10 without spin–orbit coupling or phonons, as the bare bands' conductivity masses, averaged over each edge's carriers at 300 K", "program": "The DFT code and BoltzTraP2 26.3.1", "known_error": "In our tests against HSE06 with spin–orbit coupling, r²SCAN's mean masses were 8% off for the electrons of 12 semiconductors and 13% off for the holes of nine, which were mostly too light."}, "notes": ["A carrier's mass is the harmonic mean over directions.", "The distance to the next band is the least at one k-point, among the states within 0.1 eV of the edge.", "Coordinates of k are in the reciprocal axes of the conventional cell.", "The remaining notes are on the crystal's structure and ground state.", "The gap in r²SCAN+rVV10 is typically 20 to 30% too narrow, by our tests."], "values": {"electron_mass_mₑ": 1.3, "electron_masses_by_direction_mₑ": {"along a": 0.84, "along b": 1.4, "along c": 2.4}, "electron_density_of_states_mass_mₑ": 1.2, "effective_density_of_conduction_states_at_300_K_per_cm3": 3.4e+19, "conduction_bottom_at": "Γ", "distance_to_the_next_conduction_band_eV": 1.85, "hole_mass_mₑ": 2.0, "hole_masses_by_direction_mₑ": {"along b": 0.97, "along c": 2.5, "along a": 26}, "hole_density_of_states_mass_mₑ": 2.8, "effective_density_of_valence_states_at_300_K_per_cm3": 1.2e+20, "valence_top_at": "zone-boundary point k = (0.5, 1, 0)", "distance_to_the_next_valence_band_eV": 0.14}, "structure": {"cell": {"a": 8.341, "b": 11.094, "c": 6.887}, "sites": [["Na", "2a", 0, 0, 0], ["Na", "8f", 0.2625, 0.1918, 0.481], ["Sb", "2b", 0.5, 0, 0.0018], ["S", "4c", 0.2761, 0, 0.2065], ["S", "4e", 0.5, 0.1694, 0.7974], ["Br", "4d", 0, 0.1904, 0.7418]], "relaxed_in": "r²SCAN+rVV10", "starting_structure": "a calculated one from the Alexandria database"}, "ground_state": {"method": "r²SCAN+rVV10", "program": "dft", "energy_above_hull_meV_per_atom": 37, "magnetic_order": "none"}, "run_times": {"this_property": ["r²SCAN+rVV10 single point with band energies, 5 runs (12 atoms, 36 k-points): from 8 s (bands at 213 k-points) to 32 s (bands at 320 k-points) on 16 vCPUs, summing to 89 s.", "BoltzTraP2, band interpolation and Boltzmann transport (12 atoms, 5 bands, 460 irreducible k-points): 4 s on 4 vCPUs (Intel Xeon).", "Together these used 24 vCPU-minutes."]}}